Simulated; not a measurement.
{"formula": "CuCd(AsO4)(OH)", "space_group": "Pnma", "property": "orbital make-up of the electronic states", "method": {"name": "r²SCAN+U (U = 3 eV on Cu), with Löwdin's projections of the states", "program": "our DFT code", "known_error": "In our tests on eleven compounds of Cr to Ni, VASP's U, which acts on other orbitals than our DFT code's, gave the d states 1 to 9 points more of the valence edge, in one made the lowest empty state another band's, and moved the d states' centre up by up to 0.4 eV and the anion's p down by up to 0.6 in the five where those were compared, while another choice of orbitals often changes a share by 10 to 60% of itself."}, "notes": ["Our DFT code projects the states on free atoms' orbitals, made orthogonal by Löwdin's method, and our own script averages over energy, so counts and shares are approximate.", "A shell's centre is the mean energy of the middle 80% of its filled states, over all its element's atoms, and its marks are the means around their 10% and 90% points. Its count includes its share of the bonds, so a formally empty shell has one too.", "What a shell has below the lowest energy that is counted, as in the 2s bands of N, O and F, is left out, so its count can be short.", "In our tests against measurement (in arXiv:1505.05245 and arXiv:2007.11150), r²SCAN put the d states of Zn and Cd 1.6 to 3.2 eV too high.", "Energies are from the valence-band top, and states are counted down to −12 eV, or −17 for Cd 4d and As 4s. A shell may have gaps between its marks, so its centre is a mean and needn't be a level. Weight in a distant band can pull a mark far out, and the centre too.", "The U lowers the filled states of the shell that it acts on and raises the empty ones, so these figures depend on its size.", "The shares of the highest filled and the lowest empty state are means over any states that are degenerate with them. Those within 0.3 eV can differ, since a flatter band nearby can outweigh that state.", "The rest of the states lies in shells that aren't named, such as most elements' outer s, or in no orbital, as between the atoms. At the lowest empty state it is so large that the named shells are a poor description. Most metals' empty p shells aren't projected on, so their neighbours' counts and shares take in part of that weight.", "The remaining notes are on the crystal's structure and ground state.", "In our tests on ten oxides and oxychlorides of divalent Cu, the gap in r²SCAN with a U missed measured ones by 0.4 eV on average, and was from 1.0 too narrow to 0.4 too wide.", "r²SCAN+U can choose the wrong magnetic order, or give one to a crystal that really has none."], "caution": "The crystal's structure or ground state is in some doubt; see the notes after the results.", "structure": {"cell": {"a": 7.424, "b": 5.89, "c": 9.034}, "sites": [["Cu", "4a", 0, 0, 0], ["Cd", "4c", 0.1246, 0.25, 0.3179], ["H", "4c", 0.2596, 0.25, 0.0271], ["As", "4c", 0.1287, 0.25, 0.6613], ["O", "4c", 0.137, 0.25, 0.0702], ["O", "4c", 0.315, 0.25, 0.5473], ["O", "4c", 0.4631, 0.25, 0.9661], ["O", "8d", 0.1228, 0.0107, 0.7649]], "relaxed_in": "r²SCAN+U (U = 3 eV on Cu)", "starting_structure": "a measured one from the Crystallography Open Database"}, "values": {"filled_shells": {"Cu 3d": {"electrons_per_atom": 9.2, "centre_eV": -3.21, "lower_mark_eV": -5.6, "upper_mark_eV": -1.1}, "Cd 4d": {"electrons_per_atom": 10.0, "centre_eV": -6.65, "lower_mark_eV": -7.1, "upper_mark_eV": -5.1}, "H 1s": {"electrons_per_atom": 0.3, "centre_eV": -6.91, "lower_mark_eV": -8.7, "upper_mark_eV": -3.7}, "As 4s": {"electrons_per_atom": 0.5, "centre_eV": -8.86, "lower_mark_eV": -9.3, "upper_mark_eV": -6.2}, "As 4p": {"electrons_per_atom": 1.2, "centre_eV": -4.95, "lower_mark_eV": -6.9, "upper_mark_eV": -2.7}, "O 2p": {"electrons_per_atom": 5.1, "centre_eV": -3.07, "lower_mark_eV": -6.8, "upper_mark_eV": -0.8}}, "shares_within_0.3_eV_of_the_valence_band_top_percent": {"O 2p": 63, "Cu 3d": 33, "the rest": 3}, "shares_within_0.3_eV_of_the_conduction_band_bottom_percent": {"Cu 3d": 69, "O 2p": 20, "As 4s": 1, "As 4p": 1, "the rest": 9}, "shares_of_the_highest_filled_state_percent": {"O 2p": 62, "Cu 3d": 35, "the rest": 2}, "shares_of_the_lowest_empty_state_percent": {"Cu 3d": 37, "O 2p": 15, "As 4s": 6, "H 1s": 1, "As 4p": 1, "the rest": 40}}, "ground_state": {"method": "r²SCAN+U", "program": "our DFT code", "energy_above_hull_meV_per_atom": 0, "magnetic_order": "antiferromagnetic"}, "notes_on_the_results": {"notes": ["The remaining notes are on the crystal's structure and ground state.", "The electrons with a U may settle in several states, and this is the lowest that a search found in this cell."]}, "run_times": {"this_property": ["Our DFT code, r²SCAN+U single point with density of states (72 atoms, 36 k-points, 288-point k-mesh for the density of states, spin-polarised): 14 min on 16 vCPUs (AMD EPYC)."]}}